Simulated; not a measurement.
{"what": "The least recoil energy that knocks CuBr off a surface, as in sputtering and in the ion step of plasma atomic layer etching", "surface": "bare Cu(111), then modified (added Br: 1 in the cell, or 1.5 per nm²)", "kick": "It's given to the group CuBr, led by its Cu, with ligands that it shared with its neighbours, along the outward normal. All its atoms get the same velocity, whereas a real collision usually hits one. Of a recoil of the Cu alone, only 44% would be the motion of the group as a whole, so its threshold could be quite different.", "series": "Other records change the material, its ending, the modifier, its coverage, the kicked atoms or the angle.", "method": "Born–Oppenheimer molecular dynamics in plane-wave PAW DFT, with r²SCAN in VASP, a cutoff of 400 eV and no dipole correction. It has a shifted 2×2 mesh, Gaussian smearing of 0.2 eV, whose free energy it follows, and the PAW files Br and Cu.", "search": "The kicked atoms are given one common velocity, and the rest start still, at 0 K. Velocity Verlet moves them on VASP's forces, with no thermostat and a time step that keeps each move under about 0.1 Å. As bonds stretch, the electrons are solved again from spin-polarised starts, and a lower state is taken. A trial near the threshold then goes back to about where that state became the lower. The energy that it still gains is added to the outward motion of the kicked atoms and their ligands. A trial ends once the leading atom has turned back, or has come clear, with whatever it carries, by 2.5 Å more than the covalent radii's sum and at least 4 Å, or by 0.8 Å less once it's over the whole slab and pulled by under 0.2 eV/Å. One that does neither in 1.6 ps or 700 steps, or that nears the slab's next image, counts as not leaving. One that is clear counts as leaving if it has energy to spare. That is its kinetic energy along the normal, less the binding that remains and the numerical drift of the total energy, of which a hot molecule, or one with atoms that weren't kicked, is charged only its rise's share. The binding comes from the slab and the fragment calculated apart, each neutral and as it stands. Kicks are tried until one that takes it off and one that doesn't lie within 6%. That assumes that a stronger kick never does less, which can fail where the atom runs into others or can take them with it. Where that seemed likely, a weaker kick was tried too.", "limits": "This is one site and one direction, and counts only the first flight. What leaves is taken to be neutral, and the electrons stay in their lowest state that was found. Their total spin is free to change, which a real flight may be too quick for, and would then cost more. There are no vibrations, which would spread the threshold, and no spin–orbit coupling, which would lower it for a heavy open-shell atom. It isn't the ion energy at which sputtering begins, since an ion passes on only part of its energy, and that has to be turned outwards.", "check_against_measurements": "Three thresholds in r²SCAN were checked against electron-beam damage. A threshold's largest part is the energy to free an atom, which was checked by 24 elements' cohesive energies, without zero-point or spin–orbit terms. In r²SCAN those are a mean of 0.36 eV (6%) off, and the differences between elements 0.51 eV (25%), of which 94% have the right sign. The three thresholds meet the marks that were set beforehand, but those differences miss theirs, of 20%, so a comparison between elemental solids is rough. Cu's own cohesive energy is 3.86 eV, 10.7% over the measured one (Kittel, 2005). Its bonds to other elements weren't checked.", "slab": "Cu₆₀Br, over 66 Å². The slab was cut from the bulk crystal, with 5 atomic layers. The lowest 2 are held at the bulk's places. The modified layer is the lowest, in r²SCAN+rVV10 in our DFT code, of those that learned potentials proposed after 7,913 trial structures. A plasma leaves a layer that is less ordered, and often thicker. Its lattice is r²SCAN+rVV10's, from our DFT code. Its free atoms were relaxed in r²SCAN in VASP, to a largest force of 0.03 eV/Å.", "threshold_in_r²SCAN": {"eV": 5.06, "between_eV": [5.014, 5.29], "found": "where the spare energy vanishes, by interpolation", "the_Cu_leaves_just_above_it_as": "CuBr", "ratio_to_the_frozen_removal_energy": 1.03}, "the_kicked_atoms": {"about": "In r²SCAN, before the kick. Bonds are judged by distance, up to 1.25 times the covalent radii's sum, but none is counted between a compound's cations, and only one for an H on a non-metal. Bader's charges scatter by about 0.1 e between like atoms.", "kicked_mass_Da": 143.4, "depth_of_the_Cu_under_the_highest_atom_Å": 2.02, "bonds_to_the_rest_Å": {"Cu–Cu": [2.49, 2.49, 2.5, 2.54, 2.54, 2.55, 2.55, 2.58, 2.58], "Br–Cu": [2.5, 2.5]}, "bonds_within_the_group_Å": {"Cu–Br": [2.52]}, "Bader_charges_e": {"the_kicked_Cu": 0.1, "the_whole_group": -0.34, "mean_of_the_atoms_that_hold_it": {"Cu": 0.02}}}, "frozen_removal_energy": {"about": "The energy to take the kicked atoms far away with every atom frozen, theirs and the slab's, as single points on the r²SCAN structure. The slab and the free atoms are each neutral, and each the lowest that a few starting spins led to. The other methods start from r²SCAN's electronic states, and only rVV10 has long-range dispersion. Nothing relaxes, so it's more than a desorption energy.", "eV": {"r²SCAN": 4.89, "r²SCAN+rVV10": 5.32, "PBEsol": 5.12, "RPBE": 3.29}, "the_methods": "agree that it costs energy", "spread_eV": 2.03, "spread_%_of_r²SCAN's": 41.4, "moments_in_r²SCAN_μB": {"free CuBr": 0, "the slab that is left": 0.0}}, "trials_in_r²SCAN": [{"kick_eV": 5.014, "outcome": "CuBr comes clear, but would fall back", "after_fs": 362, "steps_calculated": 72, "highest_rise_of_the_group's_centre_Å": 3.93, "kinetic_energy_along_the_normal_eV": 0.03, "binding_that_remains_eV": 0.14, "spare_eV": -0.05, "drift_of_the_total_energy_%_of_the_kick": -1.2}, {"kick_eV": 5.29, "outcome": "CuBr leaves", "after_fs": 325, "steps_calculated": 67, "highest_rise_of_the_group's_centre_Å": 4.28, "kinetic_energy_along_the_normal_eV": 0.24, "binding_that_remains_eV": 0.09, "spare_eV": 0.24, "drift_of_the_total_energy_%_of_the_kick": -1.7}, {"kick_eV": 7.147, "outcome": "CuBr leaves", "after_fs": 190, "steps_calculated": 54, "highest_rise_of_the_group's_centre_Å": 4.3, "kinetic_energy_along_the_normal_eV": 2.26, "binding_that_remains_eV": 0.08, "spare_eV": 2.26, "drift_of_the_total_energy_%_of_the_kick": -1.0}], "the_slowest_flight_that_left": {"about": "In r²SCAN, after the kick of 5.29 eV. The rise, the kinetic energy and the pull are along the normal, for the centre of mass of the kicked atoms with any ligands that hung on them, less any that have broken away. Their moment is that within the PAW spheres, which hold only part of it.", "columns": ["fs", "rise_Å", "kinetic_energy_eV", "the_cell's_potential_energy_eV", "pull_back_eV_per_Å", "moment_μB"], "rows": [[21.85, 0.57, 4.64, 0.64, 1.67, 0.0], [43.33, 1.08, 3.8, 1.39, 1.59, 0.0], [65.67, 1.56, 2.99, 2.08, 1.72, 0.0], [90.84, 2.03, 2.22, 2.87, 1.6, 0.0], [120.77, 2.5, 1.55, 3.43, 1.36, 0.0], [163.38, 3.04, 0.91, 3.95, 1.02, 0.0], [217.18, 3.55, 0.5, 4.17, 0.45, 0.0], [282.95, 4.02, 0.3, 4.47, 0.29, 0.0]], "hardest_pull_eV_per_Å": 1.8, "at_a_rise_of_Å": 1.48, "as_CuBr_comes_clear": {"angle_from_the_normal_deg": 8, "kinetic_energy_of_its_sideways_motion_eV": 0.0, "kinetic_energy_of_its_rotation_and_vibration_eV": 0.44, "kinetic_energy_of_the_slab_eV": 0.17, "largest_move_of_an_atom_of_the_slab_Å": 0.19}}, "tests_of_the_method": {"The frozen removal energy in r²SCAN on a shifted 4×4 mesh": {"eV": 4.95, "difference_eV": 0.05, "difference_%": 1.1}}, "structure": {"about": "In Å, with atoms counted from 0.", "cell": [[8.721, 0.0, 0.0], [-4.36, 7.553, 0.0], [0.0, 0.0, 24.2]], "symbols": ["Cu", "Cu", "Cu", "Cu", "Cu", "Cu", "Cu", "Cu", "Cu", "Cu", "Cu", "Cu", "Cu", "Cu", "Cu", "Cu", "Cu", "Cu", "Cu", "Cu", "Cu", "Cu", "Cu", "Cu", "Cu", "Cu", "Cu", "Cu", "Cu", "Cu", "Cu", "Cu", "Cu", "Cu", "Cu", "Cu", "Cu", "Cu", "Cu", "Cu", "Cu", "Cu", "Cu", "Cu", "Cu", "Cu", "Cu", "Cu", "Cu", "Cu", "Cu", "Cu", "Cu", "Cu", "Cu", "Cu", "Cu", "Cu", "Cu", "Cu", "Br"], "positions": [[-1.454, 2.518, 2.0], [-1.454, 5.035, 2.0], [-3.634, 6.294, 2.0], [0.727, 1.259, 2.0], [0.727, 3.776, 2.0], [2.907, 0.0, 2.0], [2.907, 2.518, 2.0], [2.907, 5.035, 2.0], [0.727, 6.294, 2.0], [5.087, 1.259, 2.0], [5.087, 3.776, 2.0], [7.267, 0.0, 2.0], [-0.727, 1.259, 4.056], [-0.727, 3.776, 4.056], [-2.907, 5.035, 4.056], [1.454, 0.0, 4.056], [1.454, 2.518, 4.056], [-0.727, 6.294, 4.056], [3.634, 1.259, 4.056], [3.634, 3.776, 4.056], [1.454, 5.035, 4.056], [5.814, 0.0, 4.056], [5.814, 2.518, 4.056], [3.634, 6.294, 4.056], [-0.004, -0.003, 6.109], [0.002, 2.521, 6.119], [-2.182, 3.777, 6.116], [-2.186, 6.294, 6.123], [2.181, 1.258, 6.116], [0.0, 5.035, 6.107], [4.363, -0.004, 6.108], [4.363, 2.513, 6.123], [2.18, 3.776, 6.107], [2.178, 6.291, 6.11], [6.54, 1.254, 6.109], [4.356, 5.035, 6.108], [-3.652, 6.294, 8.184], [0.726, 1.256, 8.155], [-1.455, 2.515, 8.155], [-1.45, 5.038, 8.161], [2.912, 0.002, 8.159], [0.736, 3.792, 8.18], [0.735, 6.295, 8.179], [5.096, 1.244, 8.183], [2.907, 2.522, 8.161], [2.903, 5.043, 8.179], [7.263, -0.008, 8.18], [5.086, 3.781, 8.159], [-2.902, 5.025, 10.194], [1.458, 0.001, 10.19], [-0.72, 1.27, 10.182], [-0.74, 3.767, 10.191], [-0.749, 6.291, 10.187], [1.452, 2.502, 10.191], [1.428, 4.993, 10.26], [5.792, 0.024, 10.273], [3.622, 1.258, 10.194], [3.642, 3.756, 10.187], [3.664, 6.287, 10.273], [5.812, 2.522, 10.19], [6.541, -1.259, 12.283]], "held_atoms": [0, 1, 2, 3, 4, 5, 6, 7, 8, 9, 10, 11, 12, 13, 14, 15, 16, 17, 18, 19, 20, 21, 22, 23], "kicked_atoms": [54, 60], "direction_of_the_kick": [0, 0, 1], "moves_of_over_0.2_Å_by_the_end_of_the_trial_at_5.29_eV": {"Cu 54": [0.78, 1.36, 4.43], "Br 60": [-0.57, -0.99, 4.15]}}, "run_times": ["r²SCAN relaxation in VASP (61 atoms): 2,128 s on 32 vCPUs (Intel Xeon).", "single point in VASP (r²SCAN), 7 runs (59 to 61 atoms): 381 to 1,143 s each on 32 vCPUs (AMD EPYC).", "single points of a free atom or molecule in VASP, in several spin states (r²SCAN), 4 runs (2 atoms): 88 to 235 s each on 16 vCPUs (AMD EPYC, Intel Xeon).", "a leg of a r²SCAN trajectory in VASP, 9 runs (61 atoms): 1,269 to 5,574 s each on 32 vCPUs (AMD EPYC, Intel Xeon).", "single points in VASP (r²SCAN, r²SCAN+rVV10, PBEsol, RPBE), 2 runs (59 to 61 atoms): 360 to 513 s each on 32 vCPUs (AMD EPYC).", "single points of a free atom or molecule in VASP, in several spin states (r²SCAN, r²SCAN+rVV10, PBEsol, RPBE) (2 atoms): 212 s on 16 vCPUs (AMD EPYC).", "r²SCAN single point in VASP, with Bader's charges by critic2 (61 atoms): 454 s on 32 vCPUs (AMD EPYC)."]}